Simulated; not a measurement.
{"formula": "LaCoNiGe2", "space_group": "I-4m2", "property": "electric field gradients and quadrupole couplings", "method": {"name": "r²SCAN", "program": "our DFT code", "known_error": "In our tests on 74 crystals, none a known magnet or with a U, 83 quadrupole couplings lay typically 10% from the measured ones, but small ones can be far off, and in four salts with nearly degenerate d orbitals Fe's Mössbauer splittings were mostly 1.6 to 3 times too large."}, "notes": ["The gradients are for atoms at rest. Vzz is the tensor's principal value of largest size. A coupling is the size of eQVzz/h, for the isotope's tabulated quadrupole moment Q (Stone, IAEA, INDC(NDS)-0833, 2021).", "The gradient at Ni is less sure than the known error says. In our repeats of gradients over 0.3 × 10²¹ V/m² that passed our other checks, our DFT code's and VASP's sizes differed by over a quarter at 17 of 48 sites of Ni and 12 of 44 of Ir, against 4% of all others.", "The gradients are those of the magnetic state, whose order, uneven filling of the orbitals or slight distortion can give a site a gradient or an asymmetry that the structure's symmetry forbids. Where it makes a site's atoms differ, the largest is given. An NQR line leaves out the hyperfine field of that order, which would split it.", "The remaining notes are on the crystal's structure and ground state.", "r²SCAN puts the magnetic metals Cr, Fe and Co too low in energy beside many of their compounds, so one that has been made can seem unstable, most of all where that element is among its competing phases.", "r²SCAN can give a metal moments that are too large, or that the real one lacks, and can choose the wrong order."], "caution": "Some of these results are doubtful; see the notes after them.", "values": {"sites": {"La": {"Vzz_1e21_V_per_m2": -2.68, "asymmetry": 0.0, "isotope": "139La", "quadrupole_coupling_size_MHz": 13.3, "highest_NQR_line_MHz": 2.86}, "Co": {"Vzz_1e21_V_per_m2": -2.86, "asymmetry": 0.0, "Vzz_axis": "along c", "isotope": "59Co", "quadrupole_coupling_size_MHz": 29.1, "highest_NQR_line_MHz": 6.23}, "Ni": {"Vzz_1e21_V_per_m2": -2.4, "asymmetry": 0.0, "isotope": "61Ni", "quadrupole_coupling_size_MHz": 9.41, "highest_NQR_line_MHz": 4.7}, "Ge": {"Vzz_1e21_V_per_m2": 9.65, "asymmetry": 0.01, "isotope": "73Ge", "quadrupole_coupling_size_MHz": 45.8, "highest_NQR_line_MHz": 7.63}}}, "structure": {"cell": {"a": 4.168, "c": 10.008}, "sites": [["La", "2a", 0, 0, 0], ["Co", "2c", 0, 0.5, 0.25], ["Ni", "2d", 0, 0.5, 0.75], ["Ge", "4e", 0, 0, 0.3645]], "relaxed_in": "r²SCAN", "starting_structure": "a calculated one from the Alexandria database"}, "ground_state": {"method": "r²SCAN", "program": "our DFT code", "energy_above_hull_meV_per_atom": 6, "magnetic_order": "ferromagnetic"}, "notes_on_the_results": {"notes": ["By Löwdin's projections, Co's d orbitals hold 7.83 electrons, and dxy + dx²−y² − (dxz + dyz)/2 − dz² is −0.12, with z along the axis of Vzz. These counts move charge from anions to cations, so they compare only between sites with like neighbours, and to about 0.03 electron. A positive imbalance makes Vzz more positive, but uneven p orbitals, which aren't counted, often outweigh it.", "At La, Ni and Ge, a coarser mesh of k-points may change the gradient by up to a quarter, or by 0.04 × 10²¹ V/m² where it is small."]}, "run_times": {"this_property": ["Our DFT code, r²SCAN single point with electric field gradients (5 atoms, 4,608 k-points, spin-polarised): 74 s on 16 vCPUs (AMD EPYC).", "Our DFT code, r²SCAN single point with electric field gradients (5 atoms, 2,025 k-points, spin-polarised): 2.0 min on 4 vCPUs (AMD EPYC).", "Our DFT code, r²SCAN single point (5 atoms, 1,152 k-points, spin-polarised): 89 s on 4 vCPUs (AMD EPYC).", "Together these used 34 vCPU-minutes."]}}